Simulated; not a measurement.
{"formula": "Ti6PtBi", "space_group": "Pm-3", "property": "plasma frequency and Fermi velocity", "method": {"name": "r²SCAN", "program": "The DFT code and BoltzTraP2 26.3.1", "known_error": "In our tests on 28 metals, its plasma frequencies missed the measured ones by 13% in the median and were mostly too high, most of all in the magnets Fe and FeSn, at 1.7 and 2.6 times the measured."}, "notes": ["BoltzTraP2 interpolated the bands from 325 irreducible k-points. The sums over the Fermi surface are at 300 K, without spin–orbit coupling, averaged over magnetic domains. The plasma frequency is Drude's, unscreened. All electrons are taken to have one mean free path λ, which isn't calculated. Correlations that make electrons heavier are left out.", "These are the figures of the magnetic order that is given, and can change much with that order."], "caution": "The crystal's structure or ground state is in some doubt; see the notes after the results.", "structure": {"cell": {"a": 5.15}, "sites": [["Ti", "6f", 0.2372, 0, 0.5], ["Pt", "1a", 0, 0, 0], ["Bi", "1b", 0.5, 0.5, 0.5]], "relaxed_in": "r²SCAN", "starting_structure": "a calculated one from the Open Quantum Materials Database"}, "values": {"plasma_frequency_eV": 1.89, "rms_fermi_velocity_1e5_m_per_s": 1.88, "resistivity_times_mean_free_path_1e-16_ohm_m2": 29.4}, "ground_state": {"method": "r²SCAN", "program": "dft", "energy_above_hull_meV_per_atom": 22, "magnetic_order": "antiferromagnetic", "kind_of_order_is_decided_in_this_method": false}, "notes_on_the_results": {"notes": ["On their own k-mesh, these sums have 0.66 states per eV and atom at the Fermi level.", "The remaining notes are on the crystal's structure and ground state.", "The magnetic order is undecided, since the lowest states are too close to rank with confidence. Only some starts reach its moments, and DFT often gives such a metal moments that the real one lacks, so this one's may not be real."]}, "run_times": {"this_property": ["r²SCAN single point with band energies, 5 runs (16 atoms, 432 k-points, spin-polarised): from 48 s (bands at 63 k-points) to 88 s (bands at 320 k-points) on 16 vCPUs (AMD EPYC), summing to 5.5 min.", "BoltzTraP2, band interpolation and Boltzmann transport, 3 runs (16 atoms, 28 bands): from 6 s (142 irreducible k-points) to 8 s (63 irreducible k-points) on 4 vCPUs (Intel Xeon), summing to 20 s.", "Together these used 89 vCPU-minutes."]}}